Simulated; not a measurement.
{"formula": "CdSiP2", "space_group": "I-42d", "property": "sound speeds, the Debye temperature, and rough estimates of the thermal conductivity", "method": {"name": "Christoffel's equation for sound, starting from the crystal as relaxed in revTPSS", "program": "VASP 6.6.1", "run_in": "revTPSS", "by_quantity": ["Debye temperature, longitudinal speed of sound, transverse speed of sound: revTPSS, from the elastic constants"], "in_general": "The elastic constants, from strained cells in the ground state's own method, give the speeds and the Debye temperature. Cahill's model gives the conductivity of a glass, and Slack's formula a rough one for the crystal, with no scattering calculated and the anharmonicity guessed from Poisson's ratio. In our test on 51 measured crystals, with r²SCAN's elastic constants, Slack's was typically off by a factor of 2.6, either way. The ground state's own program gives the stresses. Our own scripts fit the elastic constants to them, and apply the published formulas."}, "values": {"longitudinal_sound_speed_of_a_polycrystal_in_km/s": 5.67, "shear_sound_speed_of_a_polycrystal_in_km/s": 3.04, "Debye_mean_of_the_sound_speeds_in_km/s": 3.37, "highest_sound_speed_in_any_direction_in_km/s": 6.04, "lowest_sound_speed_in_any_direction_in_km/s": 2.32, "acoustic_impedance_of_a_polycrystal_in_MRayl": 22.5, "Debye_temperature_from_the_elastic_constants_in_K": 363, "least_lattice_thermal_conductivity_at_300_K_by_Cahill's_model_in_W/(m_K)": 0.77, "lattice_thermal_conductivity_at_300_K_by_Slack's_formula_in_W/(m_K)": 5.6}, "structure": {"cell": {"a": 5.703, "c": 10.429}, "sites": [["Cd", "4a", 0, 0, 0], ["Si", "4b", 0, 0, 0.5], ["P", "8d", 0.2967, 0.25, 0.125]], "relaxed_in": "revTPSS", "starting_structure": "a calculated one from the Open Quantum Materials Database"}, "notes_on_the_results": {"notes": ["Sound, from the elastic constants by VASP's revTPSS: in a polycrystal 5.67 km/s lengthwise and 3.04 in shear, from a bulk modulus of 78.6 GPa, a shear modulus of 36.8 GPa and a density of 3.96 g/cm³. Its acoustic impedance is 22.5 MRayl.", "The three waves' speeds in km/s are 5.46, 3.57 and 3.46 along a; 4.98, 3.57 and 3.57 along c. Over all directions they range from 2.32 to 6.04.", "Debye temperature: 363 K, from a mean speed of 3.37 km/s, which is over the single crystal's directions and weights the slowest waves most.", "Cahill's model gives 0.77 W/(m K) at 300 K for the conductivity that its lattice would have as a glass, which is roughly the least that it could have.", "Slack's formula gives 5.6 W/(m K) at 300 K, for 8 atoms in the primitive cell and a Grüneisen parameter of 1.76, which is only guessed from Poisson's ratio, 0.30. No scattering of phonons was calculated."]}, "run_times": {"this_calculation": ["The learned potential PET-OMat, finite-difference Hessian to precondition DFT's relaxation, 5 runs (8 atoms): 13 to 15 s each on 4 vCPUs (AMD EPYC), summing to 69 s.", "VASP, revTPSS relaxation in a fixed cell for the elastic constants, 4 runs (8 atoms, 5×5×5 k-mesh, 3 steps): 1.7 to 2.0 min each on 16 vCPUs (AMD EPYC), summing to 7.3 min.", "VASP, revTPSS relaxation in a fixed cell for the elastic constants (8 atoms, 5×5×5 k-mesh, 1 step): 51 s on 4 vCPUs (Intel Xeon).", "Together these used 2.1 vCPU-hours."]}}